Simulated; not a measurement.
{"formula": "RbSbH2Cl8", "space_group": "P-1", "property": "effective masses", "method": {"name": "r²SCAN+rVV10 without spin–orbit coupling or phonons, as the bare bands' conductivity masses, averaged over each edge's carriers at 300 K", "program": "The DFT code and BoltzTraP2 26.3.1"}, "notes": ["A carrier's mass is the harmonic mean over directions.", "The distance to the next band is the least at one k-point, among the states within 0.1 eV of the edge.", "Coordinates of k are in the reciprocal axes of the conventional cell.", "The remaining notes are on the crystal's structure and ground state.", "The gap of a halide in r²SCAN+rVV10 is typically 25 to 35% too narrow, by our tests."], "caution": "Some of these results are doubtful; see the notes after them.", "values": {"electron_mass_mₑ": 4.5, "electron_masses_by_direction_mₑ": {"at 2° from [1−10]": 1.9, "at 11° from [11−1]": 12, "at 15° from [111]": 20}, "electron_mass_within_layers_mₑ": 6.5, "electron_density_of_states_mass_mₑ": 5.0, "effective_density_of_conduction_states_at_300_K_per_cm3": 2.8e+20, "conduction_bottom_at": "Γ", "distance_to_the_next_conduction_band_eV": 3.56, "hole_mass_mₑ": 3.5, "hole_masses_by_direction_mₑ": {"at 10° from [1−10]": 1.7, "at 11° from [110]": 4.3, "normal to the ab plane": 41}, "hole_mass_within_layers_mₑ": 5.6, "hole_density_of_states_mass_mₑ": 4.4, "effective_density_of_valence_states_at_300_K_per_cm3": 2.3e+20, "valence_top_at": "zone-boundary point k = (0, 0.5, 0)", "distance_to_the_next_valence_band_eV": 0.18}, "structure": {"cell": {"a": 6.144, "b": 6.212, "c": 8.971, "alpha": 76.86, "beta": 77.47, "gamma": 77.49}, "sites": [["Rb", "1a", 0, 0, 0], ["Sb", "1b", 0, 0, 0.5], ["H", "2i", 0.4727, 0.7058, 0.2685], ["Cl", "2i", 0.1711, 0.2101, 0.26], ["Cl", "2i", 0.0816, 0.2495, 0.6389], ["Cl", "2i", 0.3557, 0.7621, 0.5244], ["Cl", "2i", 0.5316, 0.6918, 0.1221]], "relaxed_in": "r²SCAN+rVV10", "starting_structure": "a calculated one from the Alexandria database"}, "ground_state": {"method": "r²SCAN+rVV10", "program": "dft", "energy_above_hull_meV_per_atom": 32, "magnetic_order": "none"}, "notes_on_the_results": {"notes": ["The remaining notes are on the crystal's structure and ground state.", "The crystal's relaxation moved far from the starting structure."], "on_the_method": {"known_error": "We have no test on bands as narrow as its electrons' and holes', whose masses depend strongly on the functional, and whose real carriers often hop as small polarons."}}, "run_times": {"this_property": ["r²SCAN+rVV10 single point with band energies, 5 runs (12 atoms, 32 k-points): from 5 s (bands at 71 k-points) to 10 s (bands at 320 k-points) on 16 vCPUs (AMD EPYC), summing to 39 s.", "BoltzTraP2, band interpolation and Boltzmann transport (12 atoms, 6 bands, 438 irreducible k-points): 7 s on 4 vCPUs (Intel Xeon).", "Together these used 11 vCPU-minutes."]}}